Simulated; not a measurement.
{"formula": "SrMg2TcN4", "space_group": "Pmn2_1", "property": "effective masses", "method": {"name": "r²SCAN without spin–orbit coupling or phonons, as the bare bands' conductivity masses, averaged over each edge's carriers at 300 K", "program": "The DFT code and BoltzTraP2 26.3.1", "known_error": "We have no test on magnets or on bands as narrow as its holes', whose masses depend strongly on the functional, and whose real carriers often hop as small polarons."}, "notes": ["A carrier's mass is the harmonic mean over directions.", "The distance to the next band is the least at one k-point, among the states within 0.1 eV of the edge.", "The moments are held in their order, which a real crystal may have lost at 300 K. Another order, even of nearly the same energy, can halve or double a heavy mass.", "The remaining notes are on the crystal's structure and ground state.", "r²SCAN can choose the wrong magnetic order, or give one to a crystal that really has none."], "caution": "Some of these results are doubtful; see the notes after them.", "values": {"electron_mass_mₑ": 2.6, "electron_masses_by_direction_mₑ": {"along b": 1.6, "along c": 2.2, "along a": 13}, "electron_density_of_states_mass_mₑ": 4.5, "effective_density_of_conduction_states_at_300_K_per_cm3": 2.4e+20, "distance_to_the_next_conduction_band_of_its_spin_eV": 0.0, "hole_mass_mₑ": 5.3, "hole_masses_by_direction_mₑ": {"along c": 3.8, "along a": 4.8, "along b": 10}, "hole_density_of_states_mass_mₑ": 9.0, "effective_density_of_valence_states_at_300_K_per_cm3": 6.8e+20, "distance_to_the_next_valence_band_of_its_spin_eV": 0.0}, "structure": {"cell": {"a": 7.441, "b": 5.71, "c": 5.476}, "sites": [["Sr", "2a", 0, 0.1832, 0], ["Mg", "4b", 0.2466, 0.3246, 0.4847], ["Tc", "2a", 0, 0.8027, 0.4752], ["N", "2a", 0, 0.1293, 0.521], ["N", "2a", 0, 0.7597, 0.1399], ["N", "4b", 0.1989, 0.6624, 0.6118]], "relaxed_in": "r²SCAN", "starting_structure": "a calculated one from the Alexandria database"}, "ground_state": {"method": "r²SCAN", "program": "dft", "energy_above_hull_meV_per_atom": 23, "magnetic_order": "antiferromagnetic"}, "notes_on_the_results": {"notes": ["The gap of these bands, 0.31 eV, is well under HSE06's, 1.38, but HSE06 can overstate the gaps of such compounds, so either may be the nearer.", "The real crystal may be a metal, without these band edges.", "The magnetic cell is twice as large as the crystal's primitive cell. That folds the bands, so the next band can be the same one, brought from another wavevector.", "The remaining notes are on the crystal's structure and ground state.", "Without a U, the gap in r²SCAN of a compound with moments on an open d shell can be several times too narrow."]}, "run_times": {"this_property": ["r²SCAN single point with band energies, 6 runs (32 atoms, 200 k-points, spin-polarised): from 2.4 min (bands at 2 k-points) to 13 min (bands at 320 k-points) on 16 vCPUs (Intel Xeon), summing to 40 min.", "BoltzTraP2, band interpolation and Boltzmann transport (32 atoms, 10 bands, 550 irreducible k-points): 6 s on 4 vCPUs (Intel Xeon).", "Together these used 11 vCPU-hours."]}}